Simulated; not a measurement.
{"material": "amorphous Si₅₆Ge₂₄Na₁₅B₅ oxide", "family": "silicate glasses and oxynitrides", "design": {"base": "Si", "second": "Na", "second_percent": 15, "third": "B", "third_percent": 5, "fourth": "Ge", "fourth_percent": 24, "nitrogen": 0}, "nominal_atomic_percent": {"B": 1.82, "Ge": 8.73, "Na": 5.45, "O": 63.64, "Si": 20.36}, "method": "One cell of this glass, which learned potentials quenched from the melt and DFT then relaxed. One cell's values scatter about the glass's. Springs kept the hot anions from pairing. So fast a quench leaves more disorder than a real glass has, and the composition may really crystallise or unmix. VASP then calculated the cells in r²SCAN+rVV10 at one k-point, without spin. A cell counts as relaxed if no force is over 0.15 eV/Å. A learned potential proposes how the ions follow a strain or a field, and directions in which it slides are pinned. That can leave one cell's modulus a fifth too high. The moduli are Voigt's averages, an upper bound. Neighbours are counted within 1.32 times the cation's usual distance to its three nearest anions, and their means are over the cations. The mean bond length averages each kind of bond's median. The formation energy is from the elements' crystals and molecules, whose runs had their own cutoff and k-meshes, with no correction. The electrons' responses are plain r²SCAN's. The spectrum is of independent electrons on a finer mesh, with the empty bands raised by HSE06's shift. Tauc's line is fitted where α is 30,000 to 200,000 per cm, and no gap is given where it ends well below the cells' lowest transitions. The index is at 633 nm, from ε∞ in a finite field, with that spectrum's dispersion.", "check_against_measurements": {"summary": "Against measurements on dense films and bulk glasses of oxides and oxynitrides, this method's mean error, and its root-mean-square error in a change, were: density 1% low and 5% (45 cases); Young's modulus 18% low and 21% (29 cases); index 1% high and 3% (34 cases); dielectric constant κ 3% low and 37% (76 cases); Tauc gap 13% low and 23% (31 cases, and 1 with no value). Over amorphous materials of all sorts, they were 1% high and 2% for 50 bond lengths, and 1% high and 13% for 53 coordination numbers. No formation energy or thermal conductivity was compared.", "properties": {"density": {"bar": "met", "least_change_taken_as_resolved": "12%"}, "Young's modulus": {"bar": "missed, with an error in a change of 21% (23% among films), against a bar of 11% and 64% for predicting no change", "least_change_taken_as_resolved": "26%"}, "refractive index": {"bar": "missed, with an error in a change of 4.1% among films, against a bar of 3.5% and 19% for predicting no change", "least_change_taken_as_resolved": "7%"}, "dielectric constant κ": {"bar": "missed, with an error in a change of 37% (45% among films), against a bar of 15% and 90% for predicting no change", "least_change_taken_as_resolved": "57%"}, "Tauc gap": {"bar": "missed, with an error in a change of 23%, against a bar of 9% and 39% for predicting no change", "least_change_taken_as_resolved": "26%"}, "mean bond length": {"bar": "missed, with an error in a change of 2.7% among films, against a bar of 2% and 22% for predicting no change", "least_change_taken_as_resolved": "4%"}, "mean coordination number": {"bar": "missed, with an error in a change of 13% (15% among films), against a bar of 10% and 69% for predicting no change", "least_change_taken_as_resolved": "17%"}}}, "atoms_in_the_cell": {"B": 1, "Ge": 9, "Na": 5, "O": 64, "Si": 21}, "density_g_per_cm3": 2.91, "youngs_modulus_gpa": 62.888, "mean_coordination": 4.333, "mean_bond_length_angstrom": 1.828, "formation_energy_ev_per_atom": -2.553, "static_dielectric_constant": 5.515, "refractive_index": 1.562, "tauc_gap_ev": 5.65, "bulk_modulus_gpa": 39.326, "shear_modulus_gpa": 25.492, "electronic_dielectric_constant": 2.404, "hse06_gap_between_levels_at_gamma_ev": 4.874, "failures": [], "structure_from_the_learned_potential": {"cubic_cell_side_angstrom": 11.131, "positions_angstrom": {"B": [[1.563, 8.565, 10.514]], "Ge": [[3.298, 10.734, 0.084], [0.521, 1.299, 5.515], [8.684, 10.246, 1.686], [8.47, 6.939, 2.436], [0.03, 8.783, 2.989], [2.331, 7.066, 1.543], [5.714, 8.572, 7.872], [10.411, 3.189, 3.671], [5.689, 6.395, 10.065]], "Na": [[6.935, 9.156, 4.626], [0.13, 0.986, 1.52], [4.853, 4.447, 2.348], [7.372, 3.261, 8.824], [4.718, 5.135, 6.719]], "O": [[1.41, 5.733, 2.188], [0.616, 9.557, 4.502], [9.186, 0.865, 0.754], [3.615, 0.495, 7.646], [6.017, 0.845, 1.359], [0.477, 4.943, 11.011], [7.804, 0.017, 3.009], [4.992, 9.494, 6.456], [7.25, 5.557, 10.136], [5.238, 10.961, 3.648], [5.573, 7.683, 0.129], [10.787, 0.394, 6.72], [9.598, 8.744, 8.174], [0.619, 7.23, 7.96], [2.135, 3.437, 1.231], [0.238, 2.951, 6.082], [8.928, 4.668, 6.172], [2.282, 7.482, 10.975], [10.705, 4.794, 4.245], [0.116, 1.62, 3.826], [3.659, 10.091, 1.641], [2.106, 9.811, 10.38], [1.509, 5.224, 6.547], [3.262, 9.332, 4.188], [10.412, 10.114, 2.139], [3.976, 6.622, 1.959], [10.781, 3.533, 1.985], [3.007, 3.071, 9.903], [2.301, 9.663, 6.634], [1.832, 7.453, 5.475], [5.343, 2.786, 10.939], [4.613, 1.914, 5.719], [5.199, 3.746, 8.43], [10.428, 6.768, 5.834], [8.89, 2.697, 4.397], [0.247, 8.467, 10.161], [6.795, 3.192, 5.94], [4.802, 4.302, 4.557], [7.17, 1.129, 10.099], [7.271, 8.198, 6.704], [5.387, 8.582, 2.781], [9.356, 4.082, 10.168], [6.189, 2.218, 3.584], [10.252, 7.34, 2.954], [2.324, 1.006, 0.491], [2.213, 0.994, 5.467], [0.496, 2.439, 10.527], [5.481, 6.864, 8.39], [9.644, 6.568, 9.564], [9.034, 6.021, 0.988], [8.254, 9.937, 11.086], [0.327, 3.984, 8.475], [8.812, 2.149, 7.1], [4.497, 5.199, 10.549], [4.131, 9.162, 8.674], [6.662, 6.366, 2.151], [8.361, 6.146, 4.059], [1.595, 8.474, 2.241], [2.564, 2.927, 7.216], [8.373, 10.631, 6.899], [7.0, 9.385, 8.819], [9.432, 0.509, 9.104], [8.047, 8.659, 2.345], [4.673, 0.226, 10.373]], "Si": [[2.018, 9.039, 5.173], [3.706, 10.024, 7.37], [4.524, 3.709, 9.832], [0.867, 4.463, 1.391], [6.367, 0.762, 2.923], [5.462, 7.34, 1.735], [3.288, 1.628, 6.54], [2.064, 2.475, 11.043], [8.56, 0.321, 10.494], [9.356, 0.651, 7.474], [10.578, 7.737, 8.966], [1.18, 3.763, 7.121], [5.801, 1.238, 10.959], [9.562, 5.671, 5.026], [4.319, 9.766, 3.068], [8.384, 3.17, 5.878], [8.807, 5.626, 10.58], [0.798, 6.678, 6.448], [10.963, 3.842, 9.992], [5.541, 2.974, 4.906], [8.139, 9.187, 7.65]]}}, "structure_relaxed_by_dft": {"cubic_cell_side_angstrom": 11.095, "positions_angstrom": {"B": [[1.548, 8.538, 10.49]], "Ge": [[3.299, 10.677, 0.069], [0.523, 1.226, 5.446], [8.653, 10.225, 1.691], [8.438, 6.912, 2.44], [0.022, 8.77, 3.003], [2.32, 7.051, 1.548], [5.697, 8.554, 7.864], [10.391, 3.174, 3.671], [5.652, 6.385, 10.068]], "Na": [[6.933, 9.127, 4.607], [0.137, 0.991, 1.478], [4.948, 4.436, 2.307], [7.341, 3.245, 8.806], [4.994, 5.226, 6.672]], "O": [[1.372, 5.728, 2.173], [0.596, 9.567, 4.52], [9.14, 0.873, 0.756], [3.624, 0.51, 7.62], [6.018, 0.841, 1.338], [0.473, 4.912, 10.938], [7.776, 0.024, 3.027], [4.97, 9.46, 6.443], [7.202, 5.529, 10.142], [5.197, 10.96, 3.624], [5.532, 7.694, 0.151], [10.769, 0.364, 6.699], [9.579, 8.725, 8.154], [0.623, 7.198, 7.956], [2.129, 3.435, 1.216], [0.224, 2.898, 5.983], [8.914, 4.646, 6.172], [2.3, 7.472, 10.944], [10.661, 4.798, 4.22], [0.11, 1.577, 3.764], [3.664, 10.002, 1.615], [2.065, 9.797, 10.335], [1.433, 5.188, 6.494], [3.233, 9.332, 4.194], [10.381, 10.101, 2.143], [3.96, 6.599, 1.981], [10.738, 3.52, 1.972], [2.995, 3.054, 9.847], [2.279, 9.631, 6.656], [1.808, 7.441, 5.46], [5.333, 2.782, 10.883], [4.581, 1.935, 5.662], [5.188, 3.77, 8.383], [10.363, 6.774, 5.833], [8.859, 2.681, 4.383], [0.223, 8.408, 10.173], [6.775, 3.176, 5.934], [4.832, 4.355, 4.537], [7.158, 1.124, 10.035], [7.251, 8.143, 6.691], [5.371, 8.549, 2.829], [9.302, 4.044, 10.14], [6.166, 2.248, 3.549], [10.206, 7.324, 2.997], [2.363, 1.005, 0.511], [2.223, 0.948, 5.421], [0.494, 2.401, 10.487], [5.476, 6.848, 8.385], [9.584, 6.529, 9.521], [9.027, 5.988, 1.002], [8.24, 9.889, 11.047], [0.26, 3.908, 8.406], [8.798, 2.132, 7.089], [4.455, 5.185, 10.535], [4.122, 9.144, 8.683], [6.636, 6.332, 2.128], [8.299, 6.119, 4.063], [1.58, 8.466, 2.24], [2.512, 2.893, 7.176], [8.339, 10.59, 6.86], [6.988, 9.37, 8.799], [9.428, 0.484, 9.074], [8.01, 8.635, 2.345], [4.672, 0.214, 10.315]], "Si": [[1.999, 9.03, 5.184], [3.693, 9.997, 7.371], [4.501, 3.708, 9.783], [0.852, 4.453, 1.37], [6.347, 0.781, 2.909], [5.437, 7.327, 1.757], [3.273, 1.623, 6.499], [2.067, 2.459, 11.001], [8.539, 0.31, 10.454], [9.339, 0.63, 7.447], [10.534, 7.701, 8.955], [1.129, 3.722, 7.054], [5.791, 1.232, 10.903], [9.52, 5.663, 5.017], [4.297, 9.741, 3.071], [8.366, 3.15, 5.868], [8.769, 5.591, 10.56], [0.775, 6.662, 6.434], [10.908, 3.797, 9.94], [5.526, 2.999, 4.881], [8.119, 9.147, 7.623]]}}, "run_times": ["melt and quench on the learned potential PET-MAD-S 1.6 (with VASP's single points, to correct its pressure), 6 runs (97 to 104 atoms): 7,620 to 10,595 s each on 4 vCPUs (AMD EPYC).", "r²SCAN+rVV10 relaxation in VASP, 6 runs (97 to 104 atoms): 597 to 5,063 s each on 16 vCPUs (AMD EPYC).", "r²SCAN response to a field in VASP, 4 runs (99 to 104 atoms): 1,673 to 2,521 s each on 16 vCPUs (AMD EPYC).", "r²SCAN response to a field in VASP (again, by damped steps, as the Born charges had missed their sum rule), 4 runs (99 to 104 atoms): 2,055 to 2,753 s each on 16 vCPUs (AMD EPYC).", "r²SCAN+rVV10 force constants in VASP, 4 runs (99 to 104 atoms): 987 to 1,375 s each on 16 vCPUs (AMD EPYC).", "r²SCAN+rVV10 elastic constants in VASP, 6 runs (97 to 104 atoms): 1,480 to 3,343 s each on 16 vCPUs (AMD EPYC).", "HSE06 levels in VASP, 4 runs (99 to 104 atoms): 143 to 246 s each on 16 vCPUs (AMD EPYC).", "r²SCAN optical spectrum in VASP, 4 runs (99 to 104 atoms): 625 to 1,127 s each on 16 vCPUs (AMD EPYC, Intel Xeon)."]}